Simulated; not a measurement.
{"formula": "HgSb2", "space_group": "I4_1/amd", "property": "electric field gradients and quadrupole couplings", "method": {"name": "r²SCAN+rVV10", "program": "dft", "known_error": "These runs use's own PAW data, which differ from the ground state's."}, "notes": ["The gradients are for atoms at rest. Vzz is the tensor's principal value of largest size. A coupling is the size of eQVzz/h, for the isotope's tabulated quadrupole moment Q (Stone, IAEA, INDC(NDS)-0833, 2021).", "Spin–orbit coupling is left out, which can move the gradients at and beside Hg and Sb. In our tests it moved some heavy elements' by next to nothing, and Bi's in Bi₂Se₃ by over half.", "We haven't compared a gradient at Hg with measurement, so the known error doesn't cover it."], "caution": "Some of these results are doubtful; see the notes after them.", "structure": {"origin_choice": 2, "cell": {"a": 5.834, "c": 9.419}, "sites": [["Hg", "4a", 0, 0.75, 0.125], ["Sb", "8e", 0, 0.25, 0.2152]], "relaxed_in": "r²SCAN+rVV10", "starting_structure": "a calculated one from the Alexandria database"}, "values": {"sites": {"Hg": {"Vzz_1e21_V_per_m2": 11.3, "asymmetry": 0.0, "Vzz_axis": "along c (towards a neighbouring Sb)", "isotope": "201Hg", "quadrupole_coupling_size_MHz": 106, "highest_NQR_line_MHz": 52.9}, "Sb": {"Vzz_1e21_V_per_m2": -11.6, "asymmetry": 0.33, "isotope": "121Sb", "quadrupole_coupling_size_MHz": 153, "highest_NQR_line_MHz": 44.9}}}, "ground_state": {"method": "r²SCAN+rVV10", "program": "dft", "energy_above_hull_meV_per_atom": 129, "magnetic_order": "none"}, "notes_on_the_results": {"notes": ["At Sb, a coarser mesh of k-points may change the gradient by up to a quarter, or by 0.04 × 10²¹ V/m² where it is small.", "The remaining notes are on the crystal's structure and ground state.", "Another structure of this formula, one from Alexandria in space group P-3m1, lies 87 meV per atom below the crystal."]}, "run_times": {"this_property": ["r²SCAN+rVV10 single point with electric field gradients (6 atoms, 2,400 k-points): 88 s on 4 vCPUs (Intel Xeon).", "r²SCAN+rVV10 single point with electric field gradients on a coarser k-mesh as a check (6 atoms, 1,152 k-points): 20 s on 4 vCPUs (Intel Xeon).", "Together these used 7.2 vCPU-minutes."]}}